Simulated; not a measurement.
{"formula": "LaI2Cl", "space_group": "Cmcm", "property": "orbital make-up of the electronic states", "method": {"name": "r²SCAN+rVV10, with Löwdin's projections of the states", "program": "our DFT code", "known_error": "In our tests on 61 crystals, our DFT code and VASP agreed within 0.05 eV on a centre and 1 point on a share nine times in ten, but another choice of orbitals often changes a share by 10 to 60% of itself, and typically moves a centre by 0.1 eV, or by 0.3 for an early metal's d and 0.7 for a metal's p."}, "notes": ["Our DFT code projects the states on free atoms' orbitals, made orthogonal by Löwdin's method, and our own script averages over energy, so counts and shares are approximate.", "A shell's centre is the mean energy of the middle 80% of its filled states, over all its element's atoms, and its marks are the means around their 10% and 90% points. Its count includes its share of the bonds, so a formally empty shell has one too.", "Energies are from the valence-band top, and states are counted down to −12 eV, or −17 for La 5d, I 5p and Cl 3p. A shell may have gaps between its marks, so its centre is a mean and needn't be a level. Weight in a distant band can pull a mark far out, and the centre too.", "The shares of the highest filled and the lowest empty state are means over any states that are degenerate with them. Those within 0.3 eV can differ, since a flatter band nearby can outweigh that state.", "The rest of the states lies in shells that aren't named, such as most elements' outer s, or in no orbital, as between the atoms. Most metals' empty p shells aren't projected on, so their neighbours' counts and shares take in part of that weight.", "The d shell of La is wide enough to take in part of the neighbours' states, so its weight in the filled states can be too high.", "The f shell of La is empty in the free atom, so its count is mixed in from other states, and its weight in the filled states depends much on the projection.", "r²SCAN puts the empty f levels of La too low, so their share of the lowest empty states can be too high.", "These states are calculated without spin–orbit coupling, which would split I 5p.", "The remaining notes are on the crystal's structure and ground state.", "The gap of a halide in r²SCAN+rVV10 is typically 25 to 35% too narrow, by our tests.", "With spin–orbit coupling a gap in r²SCAN+rVV10 is usually too narrow, so it needn't be nearer the real one than the gap without."], "values": {"filled_shells": {"La 5d": {"electrons_per_atom": 1.7, "centre_eV": null, "lower_mark_eV": null, "upper_mark_eV": -0.8}, "La 4f": {"electrons_per_atom": 0.2, "centre_eV": -1.46, "lower_mark_eV": -3.2, "upper_mark_eV": -0.4}, "I 5p": {"electrons_per_atom": 5.3, "centre_eV": -1.43, "lower_mark_eV": -2.9, "upper_mark_eV": -0.4}, "Cl 3p": {"electrons_per_atom": 5.4, "centre_eV": -2.67, "lower_mark_eV": -3.3, "upper_mark_eV": -1.4}}, "shares_within_0.3_eV_of_the_valence_band_top_percent": {"I 5p": 88, "Cl 3p": 5, "La 5d": 4, "La 4f": 2, "the rest": 1}, "shares_within_0.3_eV_of_the_conduction_band_bottom_percent": {"La 4f": 78, "La 5d": 17, "I 5p": 2, "Cl 3p": 1, "the rest": 3}, "shares_of_the_highest_filled_state_percent": {"I 5p": 90, "Cl 3p": 5, "La 4f": 2, "La 5d": 2, "the rest": 1}, "shares_of_the_lowest_empty_state_percent": {"La 5d": 55, "La 4f": 32, "I 5p": 4, "Cl 3p": 3, "the rest": 6}}, "structure": {"cell": {"a": 4.283, "b": 13.728, "c": 9.89}, "sites": [["La", "4c", 0, 0.2386, 0.25], ["I", "8f", 0, 0.1365, 0.5622], ["Cl", "4c", 0, 0.6066, 0.25]], "relaxed_in": "r²SCAN+rVV10", "starting_structure": "a calculated one from the Alexandria database"}, "ground_state": {"method": "r²SCAN+rVV10", "program": "our DFT code", "energy_above_hull_meV_per_atom": 29, "magnetic_order": "none"}, "notes_on_the_results": {"notes": ["Part of La 5d lies far down, among the s bands, which pull its lower mark down to −11.7 eV, and can pull its centre too, which comes out at −3.07 eV, so neither is given as a value."]}, "run_times": {"this_property": ["Our DFT code, r²SCAN+rVV10 single point with density of states (8 atoms, 108 k-points, 1,176-point k-mesh for the density of states): 53 s on 16 vCPUs (Intel Xeon)."]}}